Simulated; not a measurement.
{"formula": "Pd6AgAu5", "space_group": "Cmmm", "property": "electric field gradients and quadrupole couplings", "method": {"name": "r²SCAN", "program": "dft", "known_error": "In our tests on 74 crystals, 83 quadrupole couplings of various elements lay typically 10% from the measured ones, and within 25% four times in five, though small ones can be far off."}, "notes": ["Spin–orbit coupling is left out, which can move the gradients at and beside Au. In our tests it moved some heavy elements' by next to nothing, and Bi's in Bi₂Se₃ by over half."], "caution": "Some of these results are doubtful; see the notes after them.", "values": {"sites": null}, "structure": {"cell": {"a": 4.485, "b": 13.455, "c": 6.471}, "sites": [["Pd", "4k", 0, 0, 0.2502], ["Pd", "8n", 0, 0.3324, 0.2502], ["Ag", "2b", 0.5, 0, 0], ["Au", "2c", 0.5, 0, 0.5], ["Au", "4i", 0, 0.1657, 0], ["Au", "4j", 0, 0.1655, 0.5]], "relaxed_in": "r²SCAN", "starting_structure": "a calculated one from the Alexandria database"}, "ground_state": {"method": "r²SCAN", "program": "dft", "energy_above_hull_meV_per_atom": 28, "magnetic_order": "none"}, "notes_on_the_results": {"notes": ["The gradients are for atoms at rest. Vzz is the tensor's principal value of largest size, in 10²¹ V/m², and η its asymmetry. C_Q is the size of eQVzz/h, for ¹⁹⁷Au, which has spin 3/2 and Q = +547 mb (Stone, IAEA, INDC(NDS)-0833, 2021). A site's number counts its element's sites in the structure's order. None is given as a value, since a gradient at Au didn't settle.", "At Au1, Vzz = −1.30 along a and η = 0.25, so ¹⁹⁷Au has C_Q = 17.2 MHz and its NQR line at 8.70 MHz. A coarser mesh of k-points changes it by 6%.", "The gradient at Au2 didn't settle, since its Vzz of about +0.30 changes by 0.10 on a coarser mesh of k-points.", "At Au3, Vzz = −0.57 along b and η = 0.12, so ¹⁹⁷Au has C_Q = 7.49 MHz and its NQR line at 3.75 MHz. A coarser mesh of k-points changes it by 15%.", "By Löwdin's projections, Au1's d orbitals hold 9.74 electrons, and dxy + dx²−y² − (dxz + dyz)/2 − dz² is −0.01, with z along the axis of Vzz; Au3's d orbitals hold 9.73 electrons, and dxy + dx²−y² − (dxz + dyz)/2 − dz² is 0.00, with z along the axis of Vzz. These counts move charge from anions to cations, so they compare only between sites with like neighbours, and to about 0.03 electron. A positive imbalance makes Vzz more positive, but uneven p orbitals, which aren't counted, often outweigh it.", "Vzz at other sites: Pd1 +0.30, Pd2 −0.22, Ag +0.30 (with η = 0.93, so of unsure sign). Vzz at Pd is unsure, since it changes much with the k-points.", "At another element's site that isn't called unsure, a coarser mesh of k-points may change the gradient by up to a quarter, or by 0.04 × 10²¹ V/m² where it is small.", "The remaining notes are on the crystal's structure and ground state.", "Started from a learned potential's guess instead, DFT relaxes the crystal into another form, with space group Cmmm and 16.13 Å³ per atom, which is 13 meV per atom lower.", "Another structure of this formula, one from Alexandria in space group P2/m, lies 15 meV per atom below the crystal."]}, "run_times": {"this_property": ["r²SCAN single point with electric field gradients, 2 runs (12 atoms, 800 eV cutoff): 35 s (480 k-points) and 36 s (960 k-points) on 16 vCPUs.", "r²SCAN single point (12 atoms, 480 k-points): 34 s on 16 vCPUs (Intel Xeon).", "Together these used 28 vCPU-minutes."]}}